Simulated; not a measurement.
{"formula": "LaFe9Al2", "space_group": "P4/mbm", "property": "orbital make-up of the electronic states", "method": {"name": "r²SCAN, with Löwdin's projections of the states", "program": "our DFT code", "known_error": "In our tests on 61 crystals, our DFT code and VASP agreed within 0.05 eV on a centre and 1 point on a share nine times in ten, but another choice of orbitals often changes a share by 10 to 60% of itself, and typically moves a centre by 0.1 eV, or by 0.3 for an early metal's d and 0.7 for a metal's p."}, "notes": ["Our DFT code projects the states on free atoms' orbitals, made orthogonal by Löwdin's method, and our own script averages over energy, so counts and shares are approximate.", "A shell's centre is the mean energy of the middle 80% of its filled states, over all its element's atoms, and its marks are the means around their 10% and 90% points. Its count includes its share of the bonds, so a formally empty shell has one too.", "Energies are from the Fermi level, and states are counted down to −12 eV, or −17 for La 5d and Al 3p. A shell may have gaps between its marks, so its centre is a mean and needn't be a level. Weight in a distant band can pull a mark far out, and the centre too.", "Densities of states are of both spins, and are converged to about 5%, except beside narrow peaks and in dips. Those at the Fermi level are averaged over about 0.1 eV, so beside a steep edge they take in its tail.", "The rest of the states lies in shells that aren't named, such as most elements' outer s, or in no orbital, as between the atoms. Most metals' empty p shells aren't projected on, so their neighbours' counts and shares take in part of that weight.", "The d shell of La is wide enough to take in part of the neighbours' states, so its weight in the filled states and at the Fermi level can be too high.", "The f shell of La is empty in the free atom, so its count is mixed in from other states, and its weight in the filled states and at the Fermi level depends much on the projection.", "The remaining notes are on the crystal's structure and ground state.", "r²SCAN puts the magnetic metals Cr, Fe and Co too low in energy beside many of their compounds, so one that has been made can seem unstable, most of all where that element is among its competing phases.", "r²SCAN can give a metal moments that are too large, or that the real one lacks, and can choose the wrong order."], "values": {"filled_shells": {"La 5d": {"electrons_per_atom": 2.6, "centre_eV": -2.38, "lower_mark_eV": -5.3, "upper_mark_eV": -0.4}, "La 4f": {"electrons_per_atom": 0.2, "centre_eV": -1.64, "lower_mark_eV": -3.8, "upper_mark_eV": -0.3}, "Fe 3d": {"electrons_per_atom": 6.7, "centre_eV": -2.63, "lower_mark_eV": -4.5, "upper_mark_eV": -0.8}, "Al 3p": {"electrons_per_atom": 2.7, "centre_eV": -3.2, "lower_mark_eV": -6.4, "upper_mark_eV": -0.6}}, "states_at_the_fermi_level_per_eV_per_atom": 0.79, "mean_states_per_eV_per_atom_in_ranges_from_the_fermi_level": {"−1.5 to 0 eV": 1.08, "−0.3 to 0 eV": 0.67, "0 to 0.3 eV": 0.7, "0 to 1.5 eV": 0.78}, "shares_at_the_fermi_level_percent": {"Fe 3d": 68, "La 5d": 7, "Al 3p": 6, "La 4f": 1, "the rest": 18}, "states_at_the_fermi_level_per_eV_per_atom_of_its_element": {"La 5d": 0.7, "La 4f": 0.085, "Fe 3d": 0.72, "Al 3p": 0.29}}, "structure": {"cell": {"a": 8.412, "c": 4.885}, "sites": [["La", "2a", 0, 0, 0], ["Fe", "2c", 0, 0.5, 0.5], ["Fe", "8j", 0.0687, 0.2172, 0.5], ["Fe", "8k", 0.1764, 0.6764, 0.2507], ["Al", "4g", 0.3814, 0.8814, 0]], "relaxed_in": "r²SCAN", "starting_structure": "a calculated one from the Alexandria database"}, "ground_state": {"method": "r²SCAN", "program": "our DFT code", "energy_above_hull_meV_per_atom": 129, "magnetic_order": "antiferromagnetic"}, "notes_on_the_results": {"notes": ["Within 1.5 eV of the Fermi level the density of states, per eV and atom and averaged over about 0.1 eV, is highest (1.54) at −1.25 eV. Within 1.5 eV of the Fermi level it is lowest (0.45) at +0.85 eV."]}, "run_times": {"this_property": ["Our DFT code, r²SCAN single point with density of states (48 atoms, 100 k-points, 448-point k-mesh for the density of states, spin-polarised): 20 min on 16 vCPUs (Intel Xeon)."]}}